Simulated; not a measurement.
{"formula": "TaSe3", "space_group": "P2_1/m", "property": "band gap", "method": {"name": "HSE06, without phonons or spin–orbit coupling, but for the values that name the coupling", "program": "dft", "known_error": "In our tests HSE06 closed several narrow gaps, of up to 0.3 eV, and an optical one of 0.75 eV. A zero can also be false where the real crystal has a lower symmetry."}, "notes": ["The calculation keeps the crystal's symmetry, so it could miss a gap that needs orbitals or charges to order, or atoms to pair.", "The remaining notes are on the crystal's structure and ground state.", "A crystal with this formula and space group has been made, but this one began from another, predicted structure, and needn't have the same arrangement of atoms."], "values": {"band_gap_eV": 0.0, "band_gap_with_spin_orbit_eV": 0.0}, "structure": {"cell": {"a": 5.335, "b": 3.472, "c": 9.299, "beta": 97.97}, "sites": [["Ta", "2e", 0.2091, 0.25, 0.3313], ["Se", "2e", 0.0745, 0.25, 0.8285], ["Se", "2e", 0.5847, 0.25, 0.8291], ["Se", "2e", 0.7387, 0.25, 0.4533]], "relaxed_in": "r²SCAN+rVV10", "starting_structure": "a calculated one from the Alexandria database"}, "ground_state": {"method": "r²SCAN+rVV10", "program": "dft", "energy_above_hull_meV_per_atom": 40, "band_gap_eV": 0.0, "band_gap_with_spin_orbit_eV": 0.0, "magnetic_order": "none"}, "notes_on_the_results": {"notes": ["When HSE06 is made self-consistent with spin–orbit coupling, there is still no gap.", "The remaining notes are on the crystal's structure and ground state.", "The crystal lies 40 meV per atom above another structure of this formula, one from the Materials Project in space group P2_1/m too but with its atoms arranged differently."]}, "run_times": {"this_property": ["HSE06 single point with band energies (8 atoms, 80 k-points, bands at 11 k-points): 21 s on 16 vCPUs (AMD EPYC).", "HSE06 single point (8 atoms, 80 k-points): 20 s on 16 vCPUs (AMD EPYC).", "r²SCAN+SOC single point with band energies (8 atoms, 168 k-points, with a search for the band edges over many further k-points): 26 s on 16 vCPUs (AMD EPYC).", "HSE06+SOC single point with band energies (8 atoms, 80 k-points, bands at 3 k-points): 1.8 min on 32 vCPUs (AMD EPYC).", "r²SCAN single point (8 atoms, 60 k-points): 6 s on 4 vCPUs (AMD EPYC).", "r²SCAN single point (8 atoms, 504 k-points): 9 s on 16 vCPUs (AMD EPYC).", "r²SCAN single point with band energies (8 atoms, 288 k-points, bands at 365 k-points): 11 s on 16 vCPUs (AMD EPYC).", "Together these used 81 vCPU-minutes."]}}